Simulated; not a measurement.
{"formula": "Y4PdSn8", "space_group": "Pmm2", "property": "electric field gradients and quadrupole couplings", "method": {"name": "r²SCAN", "program": "our DFT code", "known_error": "In our tests on 74 crystals, 83 quadrupole couplings of various elements lay typically 10% from the measured ones, and within 25% four times in five, though small ones can be far off."}, "notes": ["The gradients are for atoms at rest. Vzz is the tensor's principal value of largest size. A coupling is the size of eQVzz/h, for the isotope's tabulated quadrupole moment Q (Stone, IAEA, INDC(NDS)-0833, 2021). A site's number counts its element's sites in the structure's order.", "Spin–orbit coupling is left out, which can move the gradients at and beside Sn. In our tests it moved some heavy elements' by next to nothing, and Bi's in Bi₂Se₃ by over half.", "The gradient at Pd is what is left of large parts that cancel. In our repeats of gradients over 0.3 × 10²¹ V/m² that passed our other checks, our DFT code's and VASP's sizes differed by over a quarter at 3 of 36 sites of Pd and 12 of 55 of Pt."], "caution": "Some of these results are doubtful; see the notes after them.", "values": {"sites": {"Y1": {"Vzz_1e21_V_per_m2": 2.14, "asymmetry": 0.54}, "Y2": {"Vzz_1e21_V_per_m2": -0.82, "asymmetry": 0.41}, "Y3": {"Vzz_1e21_V_per_m2": 0.66, "asymmetry": 0.89}, "Y4": {"Vzz_1e21_V_per_m2": 2.61, "asymmetry": 0.18}, "Pd": {"Vzz_1e21_V_per_m2": 0.62, "asymmetry": 0.09, "Vzz_axis": "along b", "isotope": "105Pd", "quadrupole_coupling_size_MHz": 9.83, "highest_NQR_line_MHz": 2.94}, "Sn1": {"Vzz_1e21_V_per_m2": -14.8, "asymmetry": 0.04}, "Sn2": {"Vzz_1e21_V_per_m2": -5.86, "asymmetry": 0.88}, "Sn3": {"Vzz_1e21_V_per_m2": 19.6, "asymmetry": 0.7}, "Sn4": {"Vzz_1e21_V_per_m2": -16.5, "asymmetry": 0.98}, "Sn5": {"Vzz_1e21_V_per_m2": 19.0, "asymmetry": 0.92}, "Sn6": {"Vzz_1e21_V_per_m2": 19.1, "asymmetry": 0.81}, "Sn7": {"Vzz_1e21_V_per_m2": 16.9, "asymmetry": 0.82}, "Sn8": {"Vzz_1e21_V_per_m2": -16.4, "asymmetry": 0.12}}}, "structure": {"cell": {"a": 4.352, "b": 4.39, "c": 17.416}, "sites": [["Y", "1a", 0, 0, 0], ["Y", "1b", 0, 0.5, 0.4837], ["Y", "1c", 0.5, 0, 0.1983], ["Y", "1d", 0.5, 0.5, 0.6986], ["Pd", "1a", 0, 0, 0.7744], ["Sn", "1a", 0, 0, 0.3432], ["Sn", "1a", 0, 0, 0.6274], ["Sn", "1b", 0, 0.5, 0.1609], ["Sn", "1b", 0, 0.5, 0.862], ["Sn", "1c", 0.5, 0, 0.5178], ["Sn", "1c", 0.5, 0, 0.8635], ["Sn", "1d", 0.5, 0.5, 0.047], ["Sn", "1d", 0.5, 0.5, 0.3374]], "relaxed_in": "r²SCAN", "starting_structure": "a calculated one from the Alexandria database"}, "ground_state": {"method": "r²SCAN", "program": "our DFT code", "energy_above_hull_meV_per_atom": 26, "magnetic_order": "none"}, "notes_on_the_results": {"notes": ["At Pd, a coarser mesh of k-points changes the gradient by 24%.", "By Löwdin's projections, Pd's d orbitals hold 9.35 electrons, and dxy + dx²−y² − (dxz + dyz)/2 − dz² is +0.02, with z along the axis of Vzz. These counts move charge from anions to cations, so they compare only between sites with like neighbours, and to about 0.03 electron. A positive imbalance makes Vzz more positive, but uneven p orbitals, which aren't counted, often outweigh it.", "At Y1, Y2, Y3, Y4, Sn1, Sn2, Sn3, Sn4, Sn5, Sn6, Sn7 and Sn8, a coarser mesh of k-points may change the gradient by up to a quarter, or by 0.04 × 10²¹ V/m² where it is small.", "Where the asymmetry is near 1, Vzz's sign and axis say little."]}, "run_times": {"this_property": ["Our DFT code, r²SCAN single point with electric field gradients, 2 runs (13 atoms): 20 s (256 k-points) and 31 s (576 k-points) on 16 vCPUs (AMD EPYC).", "Our DFT code, r²SCAN single point (13 atoms, 256 k-points): 29 s on 16 vCPUs (AMD EPYC).", "Together these used 21 vCPU-minutes."]}}